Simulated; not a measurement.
{"formula": "Li4Hg4In3", "space_group": "P2/m", "property": "Bader charges", "method": {"name": "r²SCAN, with Bader's analysis of the density", "program": "our DFT code", "known_error": "In our tests on over 100 crystals, our DFT code's and VASP's mean charges of an element differed by 0.01 e in the median, and by about 0.3 e at most, in perchlorates, where our DFT code's match a calculation with all the electrons."}, "notes": ["Sites are numbered by element in the order of the structure's list, and are given only where an element's atoms differ by 0.05 e or more.", "A Bader charge is not an oxidation state: in a salt it's usually smaller, and in an alloy it also counts how the atoms share the space.", "Our own script averages the atoms' charges, and gives any maximum of the density on a bond between two like atoms of a non-metal or metalloid to those atoms.", "Electrons between the atoms, as in an electride, count as an atom's unless the density has a maximum there.", "The values leave out spin–orbit coupling."], "structure": {"cell": {"a": 7.784, "b": 3.222, "c": 9.599, "beta": 108.99}, "sites": [["Li", "2m", 0.2842, 0, 0.3], ["Li", "2m", 0.2752, 0, 0.8507], ["Hg", "2n", 0.0026, 0.5, 0.6663], ["Hg", "2n", 0.4042, 0.5, 0.109], ["In", "1b", 0, 0.5, 0], ["In", "2n", 0.3503, 0.5, 0.5833]], "relaxed_in": "r²SCAN", "starting_structure": "a calculated one from the Alexandria database"}, "values": {"mean_charges_e": {"Li": 0.87, "Hg": -0.77, "In": -0.13}, "charges_of_unlike_sites_e": {"Hg1": -0.69, "Hg2": -0.85, "In1": 0.01, "In2": -0.2}, "mean_basin_volumes_Å3": {"Li": 3.8, "Hg": 31.4, "In": 28.9}}, "ground_state": {"method": "r²SCAN", "program": "our DFT code", "energy_above_hull_meV_per_atom": 11, "magnetic_order": "none"}, "run_times": {"this_property": ["Our DFT code, r²SCAN single point with Bader charges (11 atoms, 390 k-points): 17 s on 16 vCPUs (Intel Xeon)."]}}